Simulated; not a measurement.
{"material": "amorphous In₆₄Si₂₀Zn₁₆ oxide", "nominal_atomic_percent": {"In": 25.4, "O": 60.32, "Si": 7.94, "Zn": 6.35}, "how_its_cells_were_made": "The learned potential PET-MAD-S 1.6 cooled 6 melts of about 101 atoms (starting temperature 2900 to 3700 K) at 64 to 82 K/ps, with its pressure corrected to DFT's, to 45% of their starting temperature, and then to 300 K in a few ps. VASP, in r²SCAN+rVV10 without spin, then relaxed each glass's atoms and volume at 0 K. Springs kept the hot anions from pairing. So fast a quench leaves more disorder than a real glass has, and the composition may really crystallise or unmix.", "cell": "Number 2 of 6. One cell's values scatter about the glass's.", "atoms_in_the_cell": {"In": 26, "O": 62, "Si": 8, "Zn": 7}, "structure": {"method": "A learned potential's quench, last relaxed in r²SCAN+rVV10 by our DFT code.", "cubic_cell_side_angstrom": 10.772, "positions_angstrom": {"In": [[8.01, 7.27, 10.6], [4.19, 0.97, 0.34], [6.42, 6.58, 2.38], [9.31, 4.5, 1.25], [9.29, 2.21, 3.52], [5.82, 3.29, 1.94], [6.16, 8.81, 5.53], [8.45, 1.8, 7.09], [3.06, 2.89, 4.5], [4.64, 4.93, 10.14], [5.95, 6.19, 7.65], [4.1, 8.95, 3.13], [10.63, 9.24, 8.31], [0.92, 8.15, 5.22], [2.75, 6.21, 1.79], [2.08, 3.14, 0.9], [7.61, 9.65, 8.18], [7.54, 4.45, 5.0], [5.49, 2.55, 7.39], [2.62, 2.23, 8.13], [10.15, 7.7, 2.3], [1.3, 0.07, 2.81], [2.85, 5.33, 7.19], [10.55, 4.07, 6.87], [10.57, 1.79, 9.73], [0.72, 5.8, 9.97]], "O": [[6.31, 1.46, 0.74], [3.63, 8.03, 1.17], [9.87, 0.66, 5.19], [5.01, 7.05, 5.88], [7.66, 3.46, 3.04], [9.42, 5.72, 10.21], [5.17, 10.02, 1.47], [0.59, 6.49, 3.87], [4.23, 3.06, 0.44], [8.87, 8.54, 9.28], [2.14, 4.33, 2.92], [2.16, 7.13, 6.48], [6.22, 8.37, 3.42], [0.74, 9.24, 1.6], [7.91, 0.22, 3.53], [1.22, 7.84, 9.31], [0.7, 1.91, 7.07], [5.7, 9.33, 9.57], [8.77, 1.09, 10.62], [9.25, 0.12, 7.89], [6.55, 4.38, 6.86], [2.31, 9.43, 4.11], [8.45, 6.37, 5.03], [10.07, 7.95, 6.62], [1.17, 4.25, 5.27], [5.84, 10.15, 7.3], [3.81, 4.73, 5.42], [3.44, 9.64, 7.6], [4.83, 10.25, 4.68], [3.57, 9.77, 10.22], [9.18, 5.6, 7.42], [6.75, 1.83, 5.93], [10.01, 9.11, 3.98], [6.65, 5.66, 9.53], [7.7, 3.54, 0.17], [2.68, 1.27, 1.84], [4.08, 6.5, 8.59], [6.09, 7.75, 0.59], [7.42, 7.6, 7.13], [9.15, 3.16, 5.52], [4.05, 3.81, 8.29], [5.11, 5.26, 1.45], [1.52, 1.31, 4.61], [6.99, 1.98, 8.87], [8.01, 9.66, 5.75], [1.05, 10.12, 6.44], [0.67, 6.4, 1.26], [9.46, 3.09, 8.43], [8.62, 8.94, 1.32], [0.11, 3.51, 0.29], [10.34, 1.04, 2.23], [8.41, 6.32, 1.87], [1.92, 1.87, 9.95], [1.27, 4.56, 8.26], [3.61, 1.79, 6.31], [5.89, 5.37, 4.03], [3.7, 6.82, 3.61], [4.46, 1.01, 8.87], [4.84, 2.39, 3.56], [0.31, 10.48, 9.95], [10.29, 4.13, 3.13], [2.61, 5.12, 0.01]], "Si": [[0.61, 0.81, 5.88], [4.86, 8.85, 0.28], [4.56, 5.99, 4.72], [4.67, 10.18, 8.52], [0.79, 4.87, 3.8], [8.83, 6.9, 6.51], [8.93, 10.17, 4.56], [7.44, 1.99, 10.45]], "Zn": [[2.76, 7.95, 8.14], [9.8, 10.4, 0.79], [8.27, 4.58, 9.04], [3.24, 10.5, 5.81], [7.08, 9.76, 2.13], [1.71, 9.23, 10.71], [5.94, 1.05, 4.41]]}}, "density": {"method": "The volume that VASP's r²SCAN+rVV10 gave after the learned potential's quench.", "known_error": "It was 4% from the measured density (root mean square) in 45 oxide glasses and dense films.", "g_per_cm3": 6.19}, "thermal_conductivity": {"method": "Calculated by the harmonic theory of Allen and Feldman, in r²SCAN+rVV10 without spin, by our plane-wave PAW DFT code. That relaxed the cell's atoms again at its volume, to 0.003 eV/Å, and found its force constants by perturbation theory, at 500 eV and Γ. They were interpolated to 4×4×4 wavevectors, with the long-ranged forces of the Born charges. A mode's diffusivity sums its couplings to the others by the heat flux, and we gave that sum's delta function a Gaussian's standard deviation of 1.1 meV, which is four spacings of the lower half of the modes. The modes have Bose–Einstein statistics, and the structure is frozen at every temperature. Anharmonicity, the long free paths of sound waves, any electrons' heat and a film's interfaces are left out.", "known_error": "It usually reads low, and it failed its check on films. For about 55 bulk oxide glasses at room temperature, it gave a median 0.8 of the measured value, and 0.65 to 1.1 for eight in ten. About a quarter of those were measured as diffusivities, which we multiplied by our own heat capacities. For 19 oxide and nitride films the median was 0.8 too, but that range was 0.5 to 1.6, and it predicted the changes between one laboratory's films no better than assuming none. In–Zn and In–Ga–Zn oxides read 0.45 to 0.75, and no oxide of Hf or Zr could be checked. Other temperatures are nearly unchecked, and the cold values can be much lower still, as Si₃N₄'s was at 100 K.", "at_300_k_w_per_m_k": 0.767, "along_x_y_and_z_at_300_k_w_per_m_k": [0.785, 0.744, 0.77], "by_temperature_w_per_m_k": {"100 K": 0.436, "150 K": 0.572, "200 K": 0.662, "250 K": 0.724, "300 K": 0.767, "400 K": 0.819, "500 K": 0.848, "600 K": 0.865}}, "dielectric_response": {"method": "Perturbation theory in r²SCAN+rVV10 by our DFT code, on a shifted 2×2×2 mesh, with the ions' part from the harmonic modes at Γ. One soft mode can dominate that part in a cell.", "known_error": "These weren't themselves checked against measurements. In 356 oxide cells both constants were a median 2% above those of a method in VASP, whose static constant erred by about 25% against measured oxides. That one was 1.6 to 1.8 times too high for five of nine films with much La or Zr, and only 0.4 to 0.6 of the four highest measured constants, those of Nb₂O₅, SrTa₂O₆, LaLuO₃ and a bismuth borate.", "electronic_dielectric_constant": 4.07, "static_dielectric_constant": 15.9, "mean_born_charges_e": {"In": 3.3, "O": -2.07, "Si": 3.34, "Zn": 2.22}}, "run_times": ["r²SCAN+rVV10 relaxation, perturbation theory with a field and Allen–Feldman sums in our DFT code (103 atoms): 602 s on 16 vCPUs (AMD EPYC)."]}